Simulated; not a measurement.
{"formula": "FeCo5", "space_group": "P-62m", "property": "magnetic ground state among collinear orders", "method": {"name": "r²SCAN", "program": "dft", "known_error": "On metals of V to Ni other than oxides and halides in our tests, it told rightly whether a magnet has a net moment or is an antiferromagnet in 82 of 96, made strong magnets' net moments 14% too large on average, and gave moments to 13 of 22 that have no magnetic order. Its competing phases and elements may have used any of our builds. Put on one zero, their energies agreed within 0.13 meV per atom in nine of ten, but about one magnetic run in fifty ended in another state."}, "notes": ["The moments are spins alone, and a site's is that within a sphere whose radius is about 0.4 of its atom's shortest bond.", "A label such as Co1 counts that element's sites, in the structure's order.", "Moments that are too large can reverse the polarisation's sign, as they do in iron.", "r²SCAN puts the magnetic metals Cr, Fe and Co too low in energy beside many of their compounds, so one that has been made can seem unstable, most of all where that element is among its competing phases.", "In our tests r²SCAN made most magnetic metals' net moments too large, a few by over half. A weak moment can be several times too large, and even a large one may not be real."], "caution": "Some of these results are doubtful; see the notes after them.", "values": {"magnetic_order": "ferromagnetic", "kind_of_order_is_decided_in_this_method": true, "net_moment_μB_per_formula_unit": 11.5, "magnetisation_T": 2.06, "site_moments_μB": {"Fe": 2.85, "Co1": 1.88, "Co2": 1.89}, "spin_polarisation_at_fermi_level_percent": -77, "list_of_orders": [{"order": "parallel spins", "energy_meV_per_magnetic_atom": 0}, {"order": "Co opposed to Fe (spins opposed in none of the Co2–Co2 pairs at 2.46 Å, all of the Co1–Fe pairs at 2.47 Å and none of the Co1–Co2 pairs at 2.49 Å)", "energy_meV_per_magnetic_atom": 154}, {"order": "spins opposed in none of the Co2–Co2 pairs at 2.46 Å, none of the Co1–Fe pairs at 2.47 Å and half of the Co1–Co2 pairs at 2.49 Å", "energy_meV_per_magnetic_atom": 158}]}, "structure": {"cell": {"a": 4.285, "c": 4.097}, "sites": [["Fe", "1a", 0, 0, 0], ["Co", "2c", "1/3", "2/3", 0], ["Co", "3g", 0.3371, 0, 0.5]], "relaxed_in": "r²SCAN", "starting_structure": "a calculated one from the Alexandria database"}, "ground_state": {"method": "r²SCAN", "program": "dft", "energy_above_hull_meV_per_atom": 131}, "notes_on_the_results": {"notes": ["By their coarse meshes of k-points, the list's energies can be several meV off.", "The polarisation is averaged over about 0.1 eV, and is negative since it favours the minority spin.", "Another structure of this formula, one from Alexandria in space group Cmmm, lies 72 meV per atom below the crystal.", "This is the lowest state found from 11 collinear starts. The list's distances and energies, per Fe or Co atom, are from rougher runs with fewer k-points, on the structure relaxed from parallel spins. With the two compared states relaxed and with the full k-points, the best other state (spins opposed in none of the Co2–Co2 pairs at 2.46 Å, none of Co1–Fe at 2.47 Å and half of Co1–Co2 at 2.49 Å) lies 137 meV per Fe or Co atom higher. The list leaves out further states, from +213 up."]}}